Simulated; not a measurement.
{"formula": "Eu3Co2H12", "space_group": "P-3m1", "property": "magnetic ordering temperature, exchange couplings and magnons", "method": {"name": "r²SCAN+U (U = 5.4 eV on Eu) linear response, with a classical Monte Carlo", "program": "The DFT code and UppASD 6.0.2"}, "notes": ["The spins are turned slightly, with all the electrons free to relax, and the energy is mapped on E = −Σ J e·e over pairs of unit vectors, so a positive J favours parallel spins.", "The Curie–Weiss temperature is much rougher than an ordering temperature, and can have the wrong sign where couplings compete.", "A coupling's neighbours are the number of such pairs that an atom of its first site has, on average.", "An element's sites are numbered as they come in the structure.", "The remaining notes are on the crystal's structure and ground state.", "r²SCAN can make the volume of a compound of divalent Eu 5% too small.", "r²SCAN can choose the wrong magnetic order in a metal."], "caution": "The crystal's structure or ground state is in some doubt; see the notes after the results.", "structure": {"cell": {"a": 4.894, "c": 8.162}, "sites": [["Eu", "1a", 0, 0, 0], ["Eu", "2d", "1/3", "2/3", 0.3614], ["Co", "2d", "1/3", "2/3", 0.7519], ["H", "6i", 0.1834, 0.8166, 0.6424], ["H", "6i", 0.4798, 0.5202, 0.8638]], "relaxed_in": "r²SCAN", "starting_structure": "a guess, made by putting other elements into another crystal's structure, and relaxing or resizing it with learned potentials"}, "values": {"curie_temperature_K": 23, "mean_field_temperature_K": 33, "curie_weiss_temperature_K": 32, "model_keeps_the_order": true, "magnon_bandwidth_meV": 4.5, "spin_wave_stiffness_meV_Å2": 6.2, "exchange_stiffness_pJ_per_m": 0.31, "mean_spins_with_what_they_induce_μB": {"Eu1": 7.0, "Eu2": 7.0}, "chief_couplings": [{"pair": "Eu2–Eu2", "distance_Å": 3.62, "neighbours": 3, "J_meV": 2.05}, {"pair": "Eu2–Eu2", "distance_Å": 4.89, "neighbours": 6, "J_meV": 0.08}, {"pair": "Eu1–Eu2", "distance_Å": 4.08, "neighbours": 6, "J_meV": 0.76}, {"pair": "Eu1–Eu2", "distance_Å": 5.93, "neighbours": 6, "J_meV": 0.16}, {"pair": "Eu1–Eu2", "distance_Å": 6.37, "neighbours": 6, "J_meV": 0.03}]}, "ground_state": {"method": "r²SCAN", "program": "dft", "energy_above_hull_meV_per_atom": 0, "magnetic_order": "ferromagnetic"}, "notes_on_the_results": {"notes": ["Europium's couplings are weak, so they can be sensitive to the PAW data, to the U, and to the orbitals on which that acts, which here are orthogonalised pseudo-atomic ones.", "In this calculation it is an insulator.", "All of one atom's couplings add up to: Eu1 +5.56, Eu2 +9.51 meV. The model fades them out between 7 and 14 Å, and each sum is of the faded ones, though the chief couplings are given whole.", "In the model this order is stable against every small turn, so no spiral, canting or other order lies lower.", "The magnons are from linear spin-wave theory without anisotropy. Their stiffness is the geometric mean of three principal values that run from 5.3 to 8.3 meV Å².", "The response is on a k-mesh of 144 points, with a smearing of 0.05 eV.", "The remaining notes are on the crystal's structure and ground state.", "r²SCAN puts europium's filled 4f states too high, which often closes a gap, and then makes its magnetic order unreliable. In that functional the crystal's electrons nearly fill whole bands, so the real one may well be a semiconductor."]}, "run_times": {"this_property": ["r²SCAN+U single point (17 atoms, 144 k-points, spin-polarised, light settings): 19 s on 4 vCPUs (Intel Xeon).", "r²SCAN+U single point with exchange couplings (17 atoms, 144 k-points, spin-polarised): 5.3 min on 4 vCPUs (Intel Xeon).", "UppASD, classical Heisenberg Monte Carlo temperature scan with the model's ground state and spin waves (3 spins and 306 couplings per cell, supercells of some thousands of spins): 82 s on 2 vCPUs (Intel Xeon).", "Together these used 25 vCPU-minutes."]}}